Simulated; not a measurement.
{"formula": "K2CdZnF6", "space_group": "Fm-3m", "property": "band gap", "method": {"name": "HSE06, without phonons or spin–orbit coupling, but for the values that name the coupling", "program": "dft"}, "values": {"band_gap_eV": 5.6, "gap_type": "direct", "valence_top_at": "Γ", "conduction_bottom_at": "Γ", "least_direct_gap_eV": 5.6, "band_gap_with_spin_orbit_eV": 5.6}, "structure": {"cell": {"a": 8.421}, "sites": [["K", "8c", 0.25, 0.25, 0.25], ["Cd", "4a", 0, 0, 0], ["Zn", "4b", 0.5, 0.5, 0.5], ["F", "24e", 0.2609, 0, 0]], "relaxed_in": "r²SCAN", "starting_structure": "a calculated one from the Alexandria database"}, "ground_state": {"method": "r²SCAN", "program": "dft", "energy_above_hull_meV_per_atom": 10, "band_gap_eV": 4.06, "magnetic_order": "none"}, "notes_on_the_results": {"notes": ["Spin–orbit coupling doesn't change the gap in r²SCAN on this structure, and so is taken not to change HSE06's."], "on_the_method": {"known_error": "In our tests on ten ionic halides to which it gave 4 to 6 eV, HSE06 was 1.1 to 2.6 eV narrower than the measured band gap."}}, "run_times": {"this_property": ["HSE06 single point (10 atoms, 4×4×4 k-mesh): 15 s on 16 vCPUs (Intel Xeon).", "r²SCAN+SOC single point with band energies (10 atoms, 4×4×4 k-mesh, with a search for the band edges over many further k-points): 6 s on 16 vCPUs (Intel Xeon).", "Together these used 5.6 vCPU-minutes.", "Of these, the runs added for a study of the band edges with spin–orbit coupling (methods run: r²SCAN+SOC) used 96 vCPU-seconds.", "A calculation may also rest on runs that weren't added for it."]}}